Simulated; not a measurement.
{"formula": "SnB2O3F2", "space_group": "P31m", "property": "quasiparticle band gap", "method": {"name": "G₀W₀ from r²SCAN, without phonons or spin–orbit coupling, but for the values that name the coupling", "program": "dft", "known_error": "In our tests on 11 crystals to which it gave over 7 eV, G₀W₀ from r²SCAN missed the measured band gap by 0.45 eV on average and by up to 0.9, and was too wide in all five oxides and too narrow in three of four fluorides."}, "notes": ["For the gap with spin–orbit coupling, each band edge is moved as the coupling moves it in r²SCAN.", "Excitons absorb light below this gap: by some tens of meV in a covalent semiconductor, by up to several tenths of an eV in an oxide, and by 1 to 4 eV where molecular ions or separate groups, such as NO₂⁻ or VO₄³⁻, hold them.", "The DFT code gives the quasiparticle levels, and our own scripts extrapolate them in plane waves and k-points and interpolate them onto a denser mesh of k-points.", "Coordinates of k are in the reciprocal axes of the conventional cell."], "structure": {"cell": {"a": 4.509, "c": 4.78}, "sites": [["Sn", "1a", 0, 0, 0], ["B", "2b", "1/3", "2/3", 0.3987], ["O", "3c", 0.3941, 0, 0.2948], ["F", "2b", "1/3", "2/3", 0.6945]], "relaxed_in": "r²SCAN", "starting_structure": "a calculated one from the Open Quantum Materials Database"}, "values": {"band_gap_eV": 7.27, "gap_type": "indirect", "valence_top_at": "near k = (0.67, −0.33, 0.14)", "conduction_bottom_at": "M", "least_direct_gap_eV": 7.49, "least_direct_gap_at": "M", "numerical_error_eV": 0.06, "quasiparticle_weight_at_valence_top": 0.82, "quasiparticle_weight_at_conduction_bottom": 0.85, "gap_between_the_same_states_in_r²SCAN_eV": 4.99, "gap_between_the_same_states_with_bare_exchange_eV": 12.5, "band_gap_with_spin_orbit_eV": 7.22, "least_direct_gap_with_spin_orbit_eV": 7.43}, "measured": ["Measured: band gap 5.1 eV (powder, UV-vis reflectance)."], "ground_state": {"method": "r²SCAN", "program": "dft", "energy_above_hull_meV_per_atom": 0, "band_gap_eV": 4.98, "band_gap_with_spin_orbit_eV": 4.93, "magnetic_order": "none"}, "notes_on_the_results": {"notes": ["On 96 k-points, with the screening and the empty bands cut off at 100 eV, G₀W₀'s gap is an unconverged 6.92 eV. Extrapolating the mesh, from 48 and 96 points, changes that by 0.00 eV. Extrapolating the basis, by runs with harder PAW files and cutoffs of up to 400 eV on a coarser mesh, and by a remainder that is fitted to higher cutoffs in small cells, changes it by +0.35 eV. An edge lies between the mesh's points, where the correction is interpolated. The numerical error is about ±0.06 eV, mostly from the basis."]}, "run_times": {"this_property": ["G₀W₀@r²SCAN quasiparticle energies with their ground state, 5 runs (8 atoms): from 7 s (2×2×2 k-mesh, 217 bands, 100 eV screening cutoff) to 27 s (96 k-points, 217 bands, 100 eV screening cutoff) on 4 vCPUs (AMD EPYC), summing to 85 s.", "G₀W₀@r²SCAN quasiparticle energies with their ground state (8 atoms, 2×2×2 k-mesh, 1,559 bands, 400 eV screening cutoff): 18 s on 16 vCPUs (AMD EPYC).", "r²SCAN single point with band energies, 2 runs (8 atoms, 5×5×5 k-mesh): 6 s (bands at 2 k-points) and 7 s (bands at 19 k-points) on 4 vCPUs (AMD EPYC).", "r²SCAN+SOC single point with band energies (8 atoms, 5×5×5 k-mesh, with a search for the band edges over many further k-points): 9 s on 16 vCPUs (AMD EPYC).", "Together these used 14 vCPU-minutes."]}}